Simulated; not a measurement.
{"formula": "V2NiPt8", "space_group": "Immm", "property": "relaxed structure and formation energy", "method": {"name": "r²SCAN", "program": "our DFT code", "known_error": "On magnetic metals in our tests, it missed measured formation enthalpies by 0.08 eV per atom and volumes by 2% on average. Its competing phases and elements may have used any of our builds. Put on one zero, their energies agreed within 0.13 meV per atom in nine of ten, but about one magnetic run in fifty ended in another state."}, "notes": ["A learned potential took the relaxation's first steps, and DFT finished it. No distortion of lower symmetry was looked for, except any that an order of spins or orbitals brings, so the crystal may be unstable against one.", "The values with spin–orbit coupling rest on a further run, with no atom moved and the spins started along c. All the others leave it out. In our tests on six compounds, our DFT code and VASP differed by 0.01 eV per atom on average in the coupling's effect on the formation energy.", "The hull is built from a list of measured and predicted phases of these elements, in the same method. Most of those were relaxed by a learned potential and then loosely by DFT, which in a few left the potential's cell as it was.", "In our tests the cohesive energies of 22 transition metals missed by 0.4 eV per atom on average, and a compound carries its elements' errors in proportion.", "The states at the Fermi level are averaged over about 0.1 eV.", "A label such as Pt1 counts that element's sites, in the structure's order.", "The formation energy is relative to bcc V, ferromagnetic fcc Ni and fcc Pt.", "Our list of phases has no other structure of this formula, so none was compared.", "r²SCAN can give a metal moments that are too large, or that the real one lacks, and can choose the wrong order."], "structure": {"cell": {"a": 4.029, "b": 7.303, "c": 11.129}, "sites": [["V", "4i", 0, 0, 0.3043], ["Ni", "2a", 0, 0, 0], ["Pt", "4h", 0, 0.1859, 0.5], ["Pt", "4j", 0.5, 0, 0.1458], ["Pt", "8l", 0, 0.2748, 0.1596]], "relaxed_in": "r²SCAN", "before_relaxation": {"source": "a calculated one from the Alexandria database", "space_group": "Immm", "cell": {"a": 4.066, "b": 7.348, "c": 11.238}, "sites": [["V", "4i", 0, 0, 0.3042], ["Ni", "2a", 0, 0, 0], ["Pt", "4h", 0, 0.1872, 0.5], ["Pt", "4j", 0.5, 0, 0.1475], ["Pt", "8l", 0, 0.275, 0.159]]}}, "values": {"formation_energy_eV_per_atom": -0.339, "energy_above_hull_meV_per_atom": 81, "cohesive_energy_eV_per_atom": 5.74, "band_gap_eV": 0.0, "states_at_fermi_level_per_eV_per_atom": 0.51, "unenhanced_sommerfeld_coefficient_mJ_per_K2_per_mol_of_atoms": 1.2, "density_g_per_cm3": 17.46, "volume_Å3_per_atom": 14.88, "magnetic_order": "ferromagnetic", "kind_of_order_is_decided_in_this_method": true, "net_moment_μB_per_formula_unit": 0.68, "formation_energy_with_spin_orbit_eV_per_atom": -0.321, "band_gap_with_spin_orbit_eV": 0.0, "states_at_fermi_level_with_spin_orbit_per_eV_per_atom": 0.51, "dimensions_of_bonding": 3, "is_polar": false, "nearest_neighbours_Å": {"V–Pt": 2.57, "Ni–Pt": 2.59}, "neighbours": {"V": "10 Pt (4 at 2.57, 4 at 2.63 and 2 at 2.68 Å)", "Ni": "12 Pt (4 at 2.59, 4 at 2.68 and 4 at 3.05 Å)", "Pt1": "2 V at 2.57 Å, 7 Pt (4 at 2.70, 1 at 2.71 and 2 at 2.81 Å) and 2 Ni at 3.05 Å", "Pt2": "2 Ni at 2.59 Å, 2 V at 2.68 Å and 8 Pt (2 at 2.72, 2 at 2.81 and 4 at 2.85 Å)", "Pt3": "3 V (1 at 2.57 and 2 at 2.63 Å), 1 Ni at 2.68 Å and 8 Pt (7 at 2.70 to 2.87 and 1 at 3.29 Å)"}, "shortest_distances_of_other_pairs_Å": {"V–Ni": 3.39}, "lowest_mixture_of_other_formulas": [{"formula": "VNiPt4", "space_group": "Cmmm", "share_of_atoms": 0.545, "formation_energy_eV_per_atom": -0.4, "structure_is_by_analogy": true}, {"formula": "VPt5", "space_group": "Cmmm", "share_of_atoms": 0.273, "formation_energy_eV_per_atom": -0.39, "structure_is_from": "Alexandria"}, {"formula": "VPt3", "space_group": "Pm-3m", "share_of_atoms": 0.182, "formation_energy_eV_per_atom": -0.524, "structure_is_from": "the Materials Project"}], "energy_above_that_mixture_meV_per_atom": 81}, "run_times": {"relaxation_and_ground_state": ["The learned potential PET-OMat, first guess at the structure, which DFT may not use (11 atoms): 9 s on 4 vCPUs (AMD EPYC).", "Our DFT code, r²SCAN single point, 2 runs (11 atoms): 17 s (48 k-points, spin-polarised) and 22 s (300 k-points, light settings) on 4 vCPUs.", "Our DFT code, r²SCAN single point, 13 runs (spin-polarised): from 13 s (11 atoms, 300 k-points, light settings) to 5.9 min (44 atoms, 108 k-points, light settings) on 16 vCPUs (Intel Xeon), summing to 18 min.", "Our DFT code, r²SCAN relaxation (11 atoms, 288 k-points, spin-polarised, 5 steps): 42 s on 16 vCPUs (Intel Xeon).", "Our DFT code, r²SCAN single point with band energies (11 atoms, 768 k-points, bands at 233 k-points, spin-polarised): 95 s on 16 vCPUs (Intel Xeon).", "Our DFT code, r²SCAN single point with density of states (11 atoms, 135 k-points, 1,080-point k-mesh for the density of states, spin-polarised): 27 s on 16 vCPUs (Intel Xeon).", "Our DFT code, r²SCAN+SOC single point with density of states (11 atoms, 135 k-points, 1,080-point k-mesh for the density of states): 1.7 min on 16 vCPUs (Intel Xeon).", "Together these used 5.9 vCPU-hours."]}}